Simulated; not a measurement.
{"formula": "Ca7Ge3N2", "space_group": "Cmmm", "property": "band gap", "method": {"name": "HSE06, without phonons or spin–orbit coupling", "program": "dft", "known_error": "In our tests HSE06 closed several narrow gaps, of up to 0.3 eV, and an optical one of 0.75 eV. A zero can also be false where the real crystal has a lower symmetry."}, "notes": ["The calculation keeps the crystal's symmetry, so it could miss a gap that needs orbitals or charges to order, or atoms to pair."], "values": {"band_gap_eV": 0.0}, "structure": {"cell": {"a": 4.721, "b": 23.521, "c": 4.799}, "sites": [["Ca", "2a", 0, 0, 0], ["Ca", "4i", 0, 0.2005, 0], ["Ca", "4i", 0, 0.4029, 0], ["Ca", "4j", 0, 0.0944, 0.5], ["Ge", "2c", 0.5, 0, 0.5], ["Ge", "4j", 0, 0.2862, 0.5], ["N", "4i", 0, 0.1044, 0]], "relaxed_in": "r²SCAN", "starting_structure": "a calculated one from the Alexandria database"}, "ground_state": {"method": "r²SCAN", "program": "dft", "energy_above_hull_meV_per_atom": 0, "band_gap_eV": 0.0, "magnetic_order": "none"}, "run_times": {"this_property": ["HSE06 single point with band energies (12 atoms, 72 k-points, bands at 7 k-points): 3.4 min on 16 vCPUs (AMD EPYC)."]}}